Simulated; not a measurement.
{"series": "Loss of PH3 from Hf(PH3)Z4 as a neutral molecule, in the gas", "what_changes": "the ligand Z, which stays", "about": "These values are gathered from the members' own records, and the series may have further members that aren't given here. A pair of members is compared in the methods that have both. The methods disagree on it if two put it in opposite orders, each by more than any stated margin, and it's otherwise too close to tell if one is within that margin. Signs are counted likewise. A percentage is null where the mean size is within the margin. Agreement between methods doesn't show that they're right.", "quantities": [{"quantity": "the reaction's enthalpy at 298 K, in kJ/mol", "methods_and_checks": ["Single points, in Gaussian bases, on PBE0-D3(BJ) structures, with shared vibrational and spin–orbit terms. CCSD(T) is in a triple-zeta basis, with MP2's correction to quadruple zeta. A member may never have been made. The check that follows covers only the members that are marked as within it. On 25 measured binding enthalpies of neutral ligands (mostly CO on transition metals, and amines and ethers on group 13), ωB97M-V is off by a mean of 13 kJ/mol (12%), and misses the marks that were set beforehand."], "members": [{"member": "HfF4(PH3) (Z = F)", "ωB97M-V": 39.3, "PBE0-D3(BJ)": 40.7, "r²SCAN-D4": 40.4, "ωB97M(2)": 42.3, "CCSD(T)": 39.2}, {"member": "HfCl4(PH3) (Z = Cl)", "ωB97M-V": 38.8, "PBE0-D3(BJ)": 45.0, "r²SCAN-D4": 38.9, "ωB97M(2)": 41.5, "CCSD(T)": 38.7}, {"member": "Hf(NMe2)4(PH3) (Z = NMe2, dimethylamido)", "ωB97M-V": 15.6, "PBE0-D3(BJ)": 20.4, "r²SCAN-D4": 17.6, "ωB97M(2)": 17.2, "CCSD(T)": 15.9}, {"member": "Hf(OMe)4(PH3) (Z = OMe, methoxo)", "ωB97M-V": 11.8, "PBE0-D3(BJ)": 13.6, "r²SCAN-D4": 13.4, "ωB97M(2)": 12.2, "CCSD(T)": 10.0}], "agreement": {"margin": 4.0, "all methods": {"on_each_member's_sign": {"agree": 4, "disagree": 0}, "on_each_pair's_order": {"agree": 4, "disagree": 0, "too_close_to_tell": 2}}, "PBE0-D3(BJ) against ωB97M-V": {"on_each_member's_sign": {"agree": 4, "disagree": 0}, "on_each_pair's_order": {"agree": 4, "disagree": 0, "too_close_to_tell": 2}, "mean_difference": 3.55, "mean_absolute_difference_as_percent_of_the_mean_size": 13.5, "mean_absolute_difference_in_changes_between_members_as_percent_of_their_mean_size": 16.5}, "r²SCAN-D4 against ωB97M-V": {"on_each_member's_sign": {"agree": 4, "disagree": 0}, "on_each_pair's_order": {"agree": 4, "disagree": 0, "too_close_to_tell": 2}, "mean_difference": 1.2, "mean_absolute_difference_as_percent_of_the_mean_size": 4.5, "mean_absolute_difference_in_changes_between_members_as_percent_of_their_mean_size": 5.9}, "ωB97M(2) against ωB97M-V": {"on_each_member's_sign": {"agree": 4, "disagree": 0}, "on_each_pair's_order": {"agree": 4, "disagree": 0, "too_close_to_tell": 2}, "mean_difference": 1.93, "mean_absolute_difference_as_percent_of_the_mean_size": 7.3, "mean_absolute_difference_in_changes_between_members_as_percent_of_their_mean_size": 8.4}, "CCSD(T) against ωB97M-V": {"on_each_member's_sign": {"agree": 4, "disagree": 0}, "on_each_pair's_order": {"agree": 4, "disagree": 0, "too_close_to_tell": 2}, "mean_difference": -0.425, "mean_absolute_difference_as_percent_of_the_mean_size": 2.2, "mean_absolute_difference_in_changes_between_members_as_percent_of_their_mean_size": 6.0}}}, {"quantity": "the length of the bond that breaks, in Å", "methods_and_checks": ["Relaxed in PBE0-D3(BJ), in the DFT code. On 33 measured gas-phase bond lengths, PBE0-D3(BJ) is off by a mean of 0.009 Å (0.5%), and passes the marks that were set beforehand."], "members": [{"member": "HfF4(PH3) (Z = F)", "PBE0-D3(BJ)": 2.951}, {"member": "HfCl4(PH3) (Z = Cl)", "PBE0-D3(BJ)": 2.849}, {"member": "Hf(NMe2)4(PH3) (Z = NMe2, dimethylamido)", "PBE0-D3(BJ)": 2.984}, {"member": "Hf(OMe)4(PH3) (Z = OMe, methoxo)", "PBE0-D3(BJ)": 3.092}]}]}